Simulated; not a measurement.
{"formula": "C10H18Cl2O2", "space_group": "P2_1", "property": "band gap", "method": {"name": "HSE06, without phonons or spin–orbit coupling, but for the values that name the coupling", "program": "dft", "known_error": "In our tests on crystals of molecules or rare-gas atoms, HSE06's gap was 2 to 4.6 eV narrower than our G₀W₀'s and 3.8 narrower than one measured band gap, though 0.3 above one edge of absorption."}, "notes": ["Coordinates of k are in the reciprocal axes of the conventional cell."], "structure": {"cell": {"a": 7.584, "b": 7.839, "c": 9.222, "beta": 93.8}, "sites": [["C", "2a", 0.0249, 0, 0.2263], ["C", "2a", 0.0819, 0.9115, 0.3678], ["C", "2a", 0.0983, 0.306, 0.3044], ["C", "2a", 0.1324, 0.1622, 0.1979], ["C", "2a", 0.1725, 0.5398, 0.7793], ["C", "2a", 0.1907, 0.4714, 0.2679], ["C", "2a", 0.3311, 0.1312, 0.1957], ["C", "2a", 0.3912, 0.4429, 0.2553], ["C", "2a", 0.424, 0.2947, 0.1543], ["C", "2a", 0.4782, 0.6073, 0.2109], ["H", "2a", 0.0036, 0.3015, 0.6178], ["H", "2a", -0.0077, 0.4241, 0.9787], ["H", "2a", 0.0968, 0.659, 0.1366], ["H", "2a", 0.0423, 0.8348, 0.6942], ["H", "2a", 0.0859, 0.2036, 0.0882], ["H", "2a", 0.072, 0.9961, 0.4609], ["H", "2a", 0.1451, 0.2674, 0.4141], ["H", "2a", 0.1739, 0.5654, 0.3538], ["H", "2a", 0.2183, 0.8677, 0.368], ["H", "2a", 0.2075, 0.6139, 0.6851], ["H", "2a", 0.2115, 0.6119, 0.8776], ["H", "2a", 0.2471, 0.4208, 0.7804], ["H", "2a", 0.3567, 0.031, 0.1175], ["H", "2a", 0.3732, 0.3354, 0.0454], ["H", "2a", 0.3857, 0.0891, 0.3026], ["H", "2a", 0.4216, 0.6469, 0.1044], ["H", "2a", 0.4615, 0.7081, 0.2902], ["H", "2a", 0.434, 0.7757, 0.8491], ["O", "2a", 0.0581, 0.878, 0.1134], ["O", "2a", 0.1143, 0.5346, 0.133], ["Cl", "2a", 0.2884, 0.0839, 0.805], ["Cl", "2a", 0.4829, 0.3922, 0.4392]], "relaxed_in": "r²SCAN+rVV10", "starting_structure": "a measured one from the Crystallography Open Database"}, "values": {"band_gap_eV": 6.47, "gap_type": "indirect", "valence_top_at": "Γ", "conduction_bottom_at": "zone-boundary point k = (0.5, 0, −0.5)", "least_direct_gap_eV": 6.54, "least_direct_gap_at": "zone-boundary point k = (0.5, 0, −0.5)", "band_gap_with_spin_orbit_eV": 6.47}, "ground_state": {"method": "r²SCAN+rVV10", "program": "dft", "energy_above_hull_meV_per_atom": 111, "band_gap_eV": 5.21, "magnetic_order": "none"}, "notes_on_the_results": {"notes": ["Spin–orbit coupling doesn't change the gap in r²SCAN on this structure, and so is taken not to change HSE06's.", "The remaining notes are on the crystal's structure and ground state.", "Its volume ends 8% smaller than in the measured structure from which it began. The calculation leaves out thermal and zero-point expansion."]}, "run_times": {"this_property": ["HSE06 single point with band energies (64 atoms, 12 k-points, bands at 6 k-points): 1.8 min on 16 vCPUs (Intel Xeon).", "r²SCAN single point, 2 runs (64 atoms): 9 s (3×3×3 k-mesh) and 16 s (72 k-points) on 16 vCPUs (AMD EPYC).", "r²SCAN single point with band energies, 3 runs (64 atoms, 3×3×3 k-mesh): from 11 s (bands at 17 k-points) to 33 s (bands at 70 k-points) on 16 vCPUs (AMD EPYC), summing to 57 s.", "r²SCAN+SOC single point with band energies (64 atoms, 3×3×3 k-mesh, with a search for the band edges over many further k-points): 86 s on 16 vCPUs (AMD EPYC).", "Together these used 73 vCPU-minutes.", "Of these, the runs added for a study of the band edges with spin–orbit coupling (methods run: r²SCAN, r²SCAN+SOC) used 45 vCPU-minutes.", "A calculation may also rest on runs that weren't added for it."]}}